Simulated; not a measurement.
{"formula": "PbSe", "space_group": "Fm-3m", "property": "point defect", "of": {"defect": "Co on Pb's site"}, "method": {"name": "r²SCAN+rVV10 supercell at one k-point, searched from several starting structures in PBEsol, corrected for its size, and set against HSE06's band edges, with the energies of the states that are stable or nearly so from a larger supercell of 128 atoms", "program": "VASP 6.6.1, with our DFT code for the band edges and the permittivity, and pydefect 0.10.1 for the correction", "known_error": "Twenty-nine levels of Ti to Cu, nearly all in tetrahedral semiconductors, were 0.2 eV from measured ones on average, but both in gaps of over 3.5 eV were 0.8 too high; formation energies were 0.5 eV off for Schottky and Frenkel pairs, nearly all in halides, and a like calculation of neutral oxygen vacancies was 0.8 eV off; those tests had no larger supercell."}, "notes": ["Charges from +3 to −1 were calculated, in a supercell of 54 atoms whose images lie 13.0 Å apart. There, at one mean-value k-point, away from Γ, VASP relaxed 23 defect structures with PBEsol, and then, with r²SCAN+rVV10, the best at each charge that the defect held. A relaxation stops, often at its first step in the second functional, once it is predicted to gain under 4 meV more in the first or 8 meV in the second, and that gain is counted. One that runs out of steps may have up to 50 meV left. The size correction (after Kumagai and Oba) uses a static permittivity of over 200.", "Where Co has a partly filled d or f shell, its levels are less sure, since r²SCAN misplaces such a shell.", "The remaining notes are on the crystal's structure and ground state.", "Without spin–orbit coupling, the gap in r²SCAN+rVV10 of a compound of Pb, Bi or Po can be far wider than the real one, as it is in PbTe and Bi₂Te₃.", "With spin–orbit coupling a gap in r²SCAN+rVV10 is usually too narrow, so it needn't be nearer the real one than the gap without."], "caution": "Some of these results are doubtful; see the notes after them.", "structure": {"cell": {"a": 6.14}, "sites": [["Pb", "4a", 0, 0, 0], ["Se", "4b", 0.5, 0.5, 0.5]], "relaxed_in": "r²SCAN+rVV10", "starting_structure": "a measured one from the Crystallography Open Database"}, "values": {"host_band_gap_eV": 0.72, "stable_charges": [0], "transition_levels": [], "formation_energy_with_fermi_level_at_valence_band_top_eV": {"+1": 1.83, "0": 1.1, "-1": 1.93}, "formation_energy_with_fermi_level_in_mid_gap_eV": 1.1, "growth_for_these_energies": {"favours_the_defect": "most", "chemical_potentials_from_elements_at_0_K_eV": {"Co": 0.0, "Pb": -0.73}, "in_equilibrium_with": ["elemental Co", "solid Co₃Se₄ from the Materials Project"]}, "unpaired_electrons": {"0": 3}}, "ground_state": {"method": "r²SCAN+rVV10", "program": "our DFT code", "energy_above_hull_meV_per_atom": 0, "magnetic_order": "none"}, "notes_on_the_results": {"notes": ["Aligned by the mean electrostatic potential, HSE06's valence-band top lies 0.11 eV below r²SCAN+rVV10's, and its conduction-band bottom 0.04 eV above r²SCAN+rVV10's, whose gap is 0.57 eV with the supercell's settings. Spin–orbit coupling is left out, and may narrow that gap by up to about 1 eV. Unless it is said below, a deep level stays put while those edges move, so its depth changes by that edge's shift.", "With r²SCAN+rVV10, VASP also relaxed the states that are stable or nearly so in a larger supercell, of 128 atoms whose images lie 17.4 Å apart, and corrected them likewise. That changed their energies by +0.29 eV at 0 and +0.25 eV at −1. The results include those changes, while the structures and any other state's energy are the first cell's. Counting from the valence-band top, the first cell alone gave no level in the gap. A still larger cell might move the formation energy by up to as much again, either way.", "The defect is neutral at every Fermi level, with no level in the gap. No negative state was found to be stable in the gap (though the crossing (0/−1) lies only 0.11 eV inside the conduction band).", "At a charge of 0, with three unpaired electrons and 89% of the atoms' spin on one Co, it has 4 Se at 2.48 Å, where Pb had 6 Se at 3.07 Å, and lies 0.7 Å off the site, and 2 Se atoms have moved 0.7 Å towards the defect's site.", "At a charge of +1 it or the atoms near it can rearrange, but the best such structure that was found misses being stable by 0.73 eV where it comes nearest: it has 6 Se at 2.47 to 2.55 Å, where Pb had 6 Se at 3.07 Å.", "Places off the site weren't searched at a charge of +1, and so small an ion may lie lower at one. Only the nearest neighbours are listed, so longer bonds may be left out.", "The remaining notes are on the crystal's structure and ground state.", "An estimate puts this formula's other structure higher. It rests on a stored DFT result in our DFT code's r²SCAN+rVV10."]}, "run_times": {"this_property": ["Our DFT code, r²SCAN single point, 2 runs (2 atoms): 3 s (6×6×6 k-mesh) and 5 s (9×9×9 k-mesh) on 4 vCPUs.", "Our DFT code, r²SCAN single point with band energies, 3 runs (2 atoms, 7×7×7 k-mesh): from 3 s (bands at 3 k-points) to 5 s (bands at 4 k-points) on 4 vCPUs, summing to 13 s.", "Our DFT code, HSE06 single point (2 atoms, 6×6×6 k-mesh): 5 s on 16 vCPUs (AMD EPYC).", "Our DFT code, r²SCAN DFPT Γ-point phonons, permittivity and Born charges with their ground state (2 atoms, 9×9×9 k-mesh, 9×9×9 k-mesh for the density and further k-points of its own for the field's response): 30 s on 4 vCPUs (Intel Xeon).", "Our DFT code, r²SCAN DFPT Γ-point phonons with their ground state (2 atoms, 14×14×14 k-mesh): 6 s on 16 vCPUs (AMD EPYC).", "pydefect, finite-size charge corrections, 28 runs: 2 to 3 s each on 4 vCPUs, summing to 58 s.", "Its runs, timed or not, include those on the perfect crystal, and any on an element, but not those behind its hull of competing phases."]}}